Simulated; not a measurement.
{"material": "amorphous As₃₈Ge₃₁Se₃₁", "family": "infrared chalcogenide glasses", "design": {"base": "Se", "second": "As", "second_percent": 38, "third": "Ge", "third_percent": 31, "fourth": null, "fourth_percent": 0}, "nominal_atomic_percent": {"As": 38.0, "Ge": 31.0, "Se": 31.0}, "method": "A learned potential (a NEP) cooled 6 melts of about 100 atoms (starting temperature 1200 K) at 0.7 K/ps, under 0.3 GPa, and another, PET-MAD, annealed them. r²SCAN+rVV10 then relaxed each glass's atoms and volume at 0 K. The melts were cooled under a load, which was chosen to bring six trial glasses near their measured densities. So fast a quench leaves more disorder than a real glass has, and the composition may really crystallise or unmix. VASP then calculated the cells in r²SCAN+rVV10 at one k-point, without spin. A cell counts as relaxed if no force is over 0.15 eV/Å. A learned potential proposes how the ions follow a strain or a field, and directions in which it slides are pinned. That can leave one cell's modulus a fifth too high. The moduli are Voigt's averages, an upper bound. Neighbours are counted within 0.4 Å of the sum of their covalent radii but not across four-membered rings, and their means are over the atoms. The mean bond length averages each kind of bond's median. The formation energy is from the elements' crystals and molecules, whose runs had their own cutoff and k-meshes, with no correction. The electrons' responses are plain r²SCAN's. The spectrum is of independent electrons on a finer mesh, with the empty bands raised by HSE06's shift. Tauc's line is fitted where α is 100,000 to 400,000 per cm. The index is at 1550 nm, from that spectrum alone. The index leaves out the defects' absorption, below the Tauc gap or under 0.25 eV in r²SCAN. From that cut up to the foot of the range of Tauc's fit, or to 0.2 eV above the cut if that is higher, ε₂ is capped by a curve of Tauc's form, (1 − cut/E)², which is scaled to meet the spectrum there, so that ε₂ falls to zero with no step. That shape is a choice. The index's standard error holds the cut and the cap still. A nearly gapless cell's index can be a fifth from the others'.", "check_against_measurements": {"summary": "Against measurements on chalcogenide films and glasses, this method's mean error, and its root-mean-square error in a change, were: density 3% low and 4% (32 cases, and 1 with no value); Young's modulus 14% low and 20% (32 cases); index 7% high and 11% (18 cases); dielectric constant κ 4% high and 24% (8 cases, and 2 with no value); Tauc gap 22% low and 29% (27 cases). Over amorphous materials of all sorts, they were 1% high and 2% for 50 bond lengths, and 1% high and 13% for 53 coordination numbers. Between like materials the Tauc gap did no better than predicting no change. There were too few cases to judge dielectric constant κ. No formation energy or thermal conductivity was compared. The check didn't have the cap on the spectrum, so the errors with that are untested.", "properties": {"density": {"bar": "met", "least_change_taken_as_resolved": "10%"}, "Young's modulus": {"bar": "missed, with an error in a change of 20%, against a bar of 13% and 44% for predicting no change", "least_change_taken_as_resolved": "22%"}, "refractive index": {"bar": "missed, with an error in a change of 11%, against a bar of 3.5% and 22% for predicting no change", "least_change_taken_as_resolved": "13%"}, "mean bond length": {"bar": "missed, with an error in a change of 2.7% among films, against a bar of 2% and 22% for predicting no change", "least_change_taken_as_resolved": "4%"}, "mean coordination number": {"bar": "missed, with an error in a change of 13% (15% among films), against a bar of 10% and 69% for predicting no change", "least_change_taken_as_resolved": "17%"}}, "failed": {"Tauc gap, between like materials": "an error in a change of 29%, against a bar of 9% and 24% for predicting no change"}}, "density_g_per_cm3": {"mean": 4.728, "standard_error": 0.019, "cells": 6}, "youngs_modulus_gpa": null, "refractive_index": {"mean": 3.571, "standard_error": 0.037, "cells": 4}, "static_dielectric_constant": null, "tauc_gap_ev": {"mean": 0.83, "standard_error": 0.064, "cells": 4}, "mean_coordination": {"mean": 3.007, "standard_error": 0.01, "cells": 6}, "mean_bond_length_angstrom": {"mean": 2.453, "standard_error": 0.002, "cells": 6}, "formation_energy_ev_per_atom": {"mean": -0.027, "standard_error": 0.004, "cells": 6}, "reuss_lower_bound_on_youngs_modulus_gpa": null, "neighbours": {"As": {"As": {"number": 1.579, "median_distance_angstrom": 2.484}, "Ge": {"number": 1.259, "median_distance_angstrom": 2.488}, "Se": {"number": 0.232, "median_distance_angstrom": 2.414}}, "Ge": {"As": {"number": 1.543, "median_distance_angstrom": 2.488}, "Ge": {"number": 0.484, "median_distance_angstrom": 2.514}, "Se": {"number": 1.812, "median_distance_angstrom": 2.404}}, "Se": {"As": {"number": 0.285, "median_distance_angstrom": 2.414}, "Ge": {"number": 1.812, "median_distance_angstrom": 2.404}}}, "spectrum": {"note": "Near and below the gap it includes the defect states that so fast a quench leaves. There one cell's transition can dominate, and so coarse a mesh can exaggerate it.", "photon_energy_ev": [0.3, 0.8, 1.3, 1.8, 2.3, 2.8, 3.3, 3.8], "epsilon_2": [0.0, 2.166, 3.965, 6.038, 8.396, 9.997, 10.933, 11.91]}, "each_cells_hse06_gap_between_levels_at_gamma_ev": [0.909, 0.728, 0.789, 0.829], "hse06_shift_of_the_spectrum_ev": 0.363, "each_cells_refractive_index": [3.459, 3.608, 3.595, 3.62], "notes_on_the_results": {"why_null": "Values of youngs_modulus_gpa, reuss_lower_bound_on_youngs_modulus_gpa and static_dielectric_constant that aren't known to be sound are left out.", "remarks": ["Cell 2 gave no response to a field. Its gap in r²SCAN is under 0.25 eV on the spectrum's finer mesh, which is too narrow for a finite field, and its response is left out.", "Cell 4 gave no response to a field. Its ε∞ was very uneven or far too large, as a level in the gap can make it, and is left out.", "HSE06's highest filled and lowest empty levels at Γ may be a defect's.", "HSE06's shift is how much further apart it puts the six levels on each side of the gap, on average, than r²SCAN does.", "Tauc's line is fitted to the cells' mean r²SCAN spectrum of independent electrons, raised by HSE06's shift, where α is 100,000 to 400,000 cm⁻¹.", "The cells that have a spectrum have a mean density of 4.728 g/cm³.", "The index depends on the place and the shape of its cut. With a linear ramp from 0.2 eV below the cut to 0.2 eV above it, in place of the cap, it would be 3.744."]}, "run_times": ["melt and quench on a learned NEP in LAMMPS, and an anneal on PET-MAD-S 1.6, 6 runs (100 atoms): 1,113 to 1,692 s each on 4 vCPUs (AMD EPYC).", "r²SCAN+rVV10 relaxation in VASP, 6 runs (100 atoms): 284 to 802 s each on 16 vCPUs (AMD EPYC, Intel Xeon).", "r²SCAN response to a field in VASP, 4 runs (100 atoms): 1,277 to 2,892 s each on 16 vCPUs (AMD EPYC, Intel Xeon).", "r²SCAN+rVV10 force constants in VASP, 4 runs (100 atoms): 408 to 748 s each on 16 vCPUs (AMD EPYC, Intel Xeon).", "r²SCAN+rVV10 elastic constants in VASP, 6 runs (100 atoms): 665 to 1,054 s each on 16 vCPUs (AMD EPYC, Intel Xeon).", "HSE06 levels in VASP, 4 runs (100 atoms): 122 to 208 s each on 16 vCPUs (AMD EPYC, Intel Xeon).", "r²SCAN optical spectrum in VASP, 4 runs (100 atoms): 311 to 581 s each on 16 vCPUs (AMD EPYC, Intel Xeon)."]}